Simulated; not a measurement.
{"formula": "ZnSbBO5", "space_group": "C2/c", "property": "spin–orbit splittings at the band edges", "method": {"name": "r²SCAN with spin–orbit coupling", "program": "dft", "known_error": "In our tests on 11 semiconductors with no atom heavier than tellurium, r²SCAN's split-off energies were typically 5% under the measured ones (in Carrier and Wei, arXiv:cond-mat/0403409), while its gaps are usually too narrow, and its spin splittings have had only one test against measurement (Sakano et al., arXiv:1205.3005)."}, "notes": ["The bands, and so the gap, were made self-consistent with spin–orbit coupling, with no atom moved.", "The crystal has an inversion, which with time reversal keeps every level twofold, so no band's spins are split.", "The remaining notes are on the crystal's structure and ground state.", "The gap in r²SCAN is typically 20 to 30% too narrow, by our tests."], "structure": {"cell": {"a": 6.552, "b": 7.883, "c": 7.088, "beta": 116.46}, "sites": [["Zn", "4e", 0, 0.3478, 0.25], ["Sb", "4a", 0, 0, 0], ["B", "4e", 0, 0.6785, 0.25], ["O", "4e", 0, 0.107, 0.25], ["O", "8f", 0.1009, 0.2198, 0.64], ["O", "8f", 0.172, 0.4455, 0.9002]], "relaxed_in": "r²SCAN", "starting_structure": "a calculated one from the Alexandria database"}, "values": {"r²SCAN_gap_without_the_coupling_eV": 3.22, "r²SCAN_gap_with_the_coupling_eV": 3.23, "valence_top_at": "Γ", "conduction_bottom_at": "Γ", "valence_spin_splitting_meV": 0, "valence_spin_splitting_coefficient_α_eV_Å": 0, "conduction_spin_splitting_meV": 0, "conduction_spin_splitting_coefficient_α_eV_Å": 0}, "ground_state": {"method": "r²SCAN", "program": "dft", "energy_above_hull_meV_per_atom": 87, "magnetic_order": "none"}, "notes_on_the_results": {"notes": ["Without the coupling, neither edge is a threefold level that lies clear of the other bands, so no split-off energy is given."]}, "run_times": {"this_property": ["r²SCAN+SOC single point with band energies (16 atoms, 63 k-points, with a search for the band edges over many further k-points): 27 s on 16 vCPUs (Intel Xeon)."]}}